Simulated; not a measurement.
{"material": "Ti₂Pd₃ on Ge(111)", "family": "metallic compounds on silicon and germanium", "design": {"semiconductor": "Ge", "face": "(111)", "contact": "Ti2Pd3"}, "name": "Ti₂Pd₃ on Ge(111)", "semiconductor": "Ge", "semiconductor_face": "(111)", "contact": "Ti2Pd3", "contact_structure": "relaxed from COD 1522188", "contact_space_group": "Cmcm", "spin": "none, so any magnetic order is left out", "terminating_element": null, "segregated_element": null, "method": "Periodic cells of alternating semiconductor and contact, each with two interfaces and its own orientation of the contact, which takes the strain. The learned potential PET-MAD chose each cell's endings and arrangement. Our DFT code then relaxed all but the semiconductor's middle in r²SCAN (PAW, 480 eV). A barrier joins r²SCAN's Fermi level to the bulk's HSE06 band edges through the electrostatic potential in that middle, with spin–orbit coupling in the valence edge. It and the interface energy are means of the cell's two interfaces. The interface energy is against the bulk semiconductor and the strained contact, whose strain energy is the learned potential's, at the chemical potentials given, which are in the middle of any range that is left free, and against the pure element for any added atoms. That with no reservoir has each cell at the potentials that favour it least, of those that the two crystals allow. A relaxation has settled once its forces are under 0.12 eV/Å and the next step promises under 0.03 eV, or once they are under 0.35 eV/Å and two steps have gained under 0.03 eV.", "check_against_measurements": {"summary": "This method failed its comparison with measurements on such contacts. Against published barriers of 12 compound contacts on Si and Ge, half of them sputtered nitrides and most with one reading, it was 0.30 eV off (root mean square). The difference between two contacts was 0.36 eV off, which is worse than the 0.26 eV of predicting none, and had the right sign in only 7 of 18 pairs that differ by 0.2 eV or more. Three of the nitrides, including the worst miss, had an amorphous layer at the interface, which the calculation lacks, but it fails without them too. SiGe and interface energies are unchecked. So these values are this method's, and aren't known to be a real contact's.", "properties": {}}, "known_limit": "In the comparison with measurements, six of the seven contacts on Ge whose electron barriers were calculated under 0.35 eV measure 0.49 to 0.60 eV. So a low calculated electron barrier on Ge, or a high one for holes, is probably not a real contact's.", "notes": ["every interface is clean and at 0 K; the search lets the outer 3 to 4 Å of each crystal mix, which for a reactive metal can take up most or all of the contact, as that may be only 11 Å thick", "the search is short and can miss the lowest arrangement, and the barriers have no image lowering or band bending", "the k-mesh is shifted to leave out the zone's centre, so states at a band's very edge aren't sampled; a negative barrier means that the Fermi level lies in the band, and its size is rough", "VASP supplied the band edges' small steps from the k-mesh to the true extrema, and the spin–orbit shift"], "caution": "Some of these results are doubtful; see the notes after them.", "electron_barrier_eV": 0.53, "hole_barrier_eV": 0.13, "hse06_band_gap_eV": 0.65, "interface_energy_J_per_m2": -0.02, "interface_energy_with_no_reservoir_J_per_m2": 0.52, "values_are": "means over the cells", "cells_without_a_result": 0, "barrier_standard_error_eV": 0.14, "barrier_standard_error_is": "from the 0.14 eV by which such a contact's cells usually scatter", "chemical_potentials_against_the_elements_eV": {"Ge": 0.0, "Ti": -0.79, "Pd": -0.52}, "cells": [{"contact_face": "(100)", "contact_strains_percent": [6.1, 1.6], "area_angstrom2": 69.7, "formula": "Ge70Pd45Ti24", "electron_barrier_eV": 0.53, "hole_barrier_eV": 0.13, "interface_energy_J_per_m2": -0.02, "rough_electron_barriers_at_the_semiconductors_upper_and_lower_faces_from_the_field_in_its_middle_eV": [0.6, 0.45], "depth_of_the_deepest_atom_whose_bonding_differs_from_the_bulks_angstrom": 4.1, "k_mesh": [4, 4, 1], "largest_force_eV_per_angstrom": 0.097, "relaxation_settled": true, "thickest_mixed_layer_angstrom": 0.7, "contact_atoms": 69, "contact_atoms_over_3.6_angstrom_from_the_semiconductors": 42, "structure_from_the_learned_potential": {"lattice_angstrom": [[0.0, 6.951, 0.0], [-10.033, -3.476, 0.0], [4.078, 0.068, 38.402]], "species": ["Pd", "Pd", "Pd", "Pd", "Pd", "Pd", "Ti", "Ti", "Ti", "Ti", "Ti", "Ti", "Pd", "Pd", "Pd", "Pd", "Pd", "Pd", "Ge", "Ge", "Ge", "Ge", "Ge", "Pd", "Pd", "Ge", "Ge", "Ge", "Ge", "Ge", "Ge", "Ge", "Ge", "Ge", "Ge", "Ge", "Ge", "Ge", "Ge", "Ge", "Ge", "Ge", "Ge", "Ge", "Ge", "Ge", "Ge", "Ge", "Ge", "Ge", "Ge", "Ge", "Ge", "Ge", "Ge", "Ge", "Ge", "Ge", "Ge", "Ge", "Ge", "Ge", "Ge", "Ge", "Ge", "Ge", "Ge", "Ge", "Ge", "Ge", "Ge", "Ge", "Ge", "Ge", "Ge", "Ge", "Ge", "Ge", "Ge", "Ge", "Ge", "Ge", "Ge", "Ge", "Ge", "Pd", "Ge", "Ge", "Ge", "Ge", "Ge", "Pd", "Pd", "Pd", "Pd", "Pd", "Pd", "Ti", "Ti", "Ti", "Ti", "Ti", "Ti", "Pd", "Pd", "Pd", "Pd", "Pd", "Pd", "Pd", "Pd", "Pd", "Pd", "Pd", "Pd", "Ti", "Ti", "Ti", "Ti", "Ti", "Ti", "Pd", "Pd", "Pd", "Pd", "Pd", "Pd", "Ti", "Ti", "Ti", "Ti", "Ti", "Ti", "Pd", "Pd", "Pd", "Pd", "Pd", "Pd"], "cartesian_positions_angstrom": [[-1.406, 5.195, -15.041], [-4.847, 1.684, -15.006], [-4.648, 5.132, -14.994], [-1.183, 1.672, -14.995], [-7.941, 1.482, -14.932], [-8.117, -1.625, -14.928], [-2.954, 3.434, -13.897], [-3.059, 0.044, -13.898], [-9.711, 3.296, -13.859], [-6.37, 3.424, -13.82], [-6.29, -0.105, -13.54], [-9.761, -0.048, -13.54], [-1.662, 5.472, -12.318], [-4.359, 2.0, -12.3], [-8.126, -2.376, -12.267], [-4.545, 4.86, -12.238], [-8.012, 1.9, -12.224], [-1.416, 1.381, -12.235], [-7.999, -0.294, -11.233], [-2.507, 3.398, -11.17], [-3.49, -0.068, -11.166], [-6.181, 3.242, -11.031], [-9.892, 3.162, -11.007], [-0.126, 3.98, -10.51], [-5.865, 0.519, -10.48], [-8.022, 0.012, -8.683], [-2.057, 3.497, -8.672], [-3.948, 0.024, -8.667], [-6.038, 3.535, -8.59], [-10.011, -3.426, -8.576], [-0.013, 4.679, -7.815], [-5.999, 1.212, -7.82], [-4.02, 4.683, -7.796], [-1.99, 1.21, -7.793], [-8.024, -2.268, -7.772], [-8.027, -2.317, -5.325], [-4.013, 4.634, -5.325], [-6.02, 1.158, -5.325], [0.0, 4.634, -5.325], [-2.007, 1.158, -5.325], [-6.02, -1.158, -4.506], [-2.007, 5.793, -4.506], [-4.013, 2.317, -4.506], [-8.027, 2.317, -4.506], [0.0, 2.317, -4.506], [-6.02, -1.158, -2.048], [-2.007, 5.793, -2.048], [-4.013, 2.317, -2.048], [-8.027, 2.317, -2.048], [0.0, 2.317, -2.048], [-4.013, 0.0, -1.229], [0.0, 6.951, -1.229], [-2.007, 3.476, -1.229], [-6.02, 3.476, -1.229], [-8.027, 0.0, -1.229], [-4.013, 0.0, 1.229], [0.0, 6.951, 1.229], [-2.007, 3.476, 1.229], [-6.02, 3.476, 1.229], [-8.027, 0.0, 1.229], [-2.007, 1.158, 2.048], [-8.027, -2.317, 2.048], [0.0, 4.634, 2.048], [-4.013, 4.634, 2.048], [-6.02, 1.158, 2.048], [-2.007, 1.158, 4.506], [-8.027, -2.317, 4.506], [0.0, 4.634, 4.506], [-4.013, 4.634, 4.506], [-6.02, 1.158, 4.506], [0.0, 2.317, 5.325], [-6.02, -1.158, 5.325], [-8.027, 2.317, 5.325], [-2.007, 5.793, 5.325], [-4.013, 2.317, 5.325], [-4.012, 2.305, 7.762], [-10.034, -1.163, 7.788], [-8.025, 2.286, 7.789], [-6.034, -1.174, 7.81], [-2.005, 5.807, 7.819], [-2.018, 3.476, 8.554], [-6.004, 3.441, 8.586], [-8.055, -0.016, 8.664], [-9.996, 3.488, 8.656], [-4.043, 0.019, 8.668], [-2.084, -0.317, 10.872], [-2.12, 3.833, 10.973], [-5.721, 3.28, 11.023], [-9.529, 3.534, 11.104], [-8.376, -0.005, 11.134], [-4.573, 0.102, 11.091], [-3.664, 2.132, 12.127], [-4.109, 4.884, 12.157], [-0.527, 2.072, 12.188], [-7.468, -2.073, 12.19], [-7.515, 2.053, 12.245], [-0.288, 4.91, 12.234], [-2.228, -0.028, 13.484], [-5.707, 0.061, 13.504], [-5.571, 3.386, 13.749], [-8.883, -0.08, 13.801], [-9.028, 3.543, 13.807], [-2.251, 3.597, 13.793], [-3.842, 1.571, 14.854], [-4.039, 5.405, 14.861], [-0.769, 1.76, 14.936], [-7.116, -1.783, 14.932], [-7.388, 1.807, 14.97], [-0.496, 5.18, 14.97], [-9.01, 3.621, 16.452], [-5.706, 0.129, 16.411], [-2.411, 3.577, 16.42], [-8.914, -0.128, 16.445], [-5.465, 3.388, 16.412], [-2.189, -0.12, 16.43], [-0.7, 1.801, 17.649], [-7.357, 1.797, 17.646], [-4.027, 5.299, 17.62], [-7.19, -1.795, 17.65], [-3.864, 1.657, 17.613], [-0.526, 5.164, 17.659], [-9.143, 3.688, 19.168], [-5.737, 0.188, 19.158], [-2.411, 3.729, 19.173], [-8.79, -0.216, 19.166], [-5.482, 3.215, 19.162], [-2.162, -0.198, 19.169], [-0.704, 1.798, 20.679], [-7.362, 1.791, 20.669], [-4.029, 5.292, 20.711], [-7.201, -1.789, 20.687], [-3.871, 1.66, 20.708], [-0.544, 5.166, 20.698], [-9.002, 3.593, 21.886], [-5.702, 0.118, 21.905], [-2.423, 3.563, 21.93], [-8.941, -0.116, 21.89], [-5.476, 3.396, 21.915], [-2.204, -0.104, 21.908]]}, "structure_relaxed_in_r2scan": {"lattice_angstrom": [[0.0, 6.951, 0.0], [-10.033, -3.476, 0.0], [4.085, 0.075, 38.338]], "species": ["Pd", "Pd", "Pd", "Pd", "Pd", "Pd", "Ti", "Ti", "Ti", "Ti", "Ti", "Ti", "Pd", "Pd", "Pd", "Pd", "Pd", "Pd", "Ge", "Ge", "Ge", "Ge", "Ge", "Pd", "Pd", "Ge", "Ge", "Ge", "Ge", "Ge", "Ge", "Ge", "Ge", "Ge", "Ge", "Ge", "Ge", "Ge", "Ge", "Ge", "Ge", "Ge", "Ge", "Ge", "Ge", "Ge", "Ge", "Ge", "Ge", "Ge", "Ge", "Ge", "Ge", "Ge", "Ge", "Ge", "Ge", "Ge", "Ge", "Ge", "Ge", "Ge", "Ge", "Ge", "Ge", "Ge", "Ge", "Ge", "Ge", "Ge", "Ge", "Ge", "Ge", "Ge", "Ge", "Ge", "Ge", "Ge", "Ge", "Ge", "Ge", "Ge", "Ge", "Ge", "Ge", "Pd", "Ge", "Ge", "Ge", "Ge", "Ge", "Pd", "Pd", "Pd", "Pd", "Pd", "Pd", "Ti", "Ti", "Ti", "Ti", "Ti", "Ti", "Pd", "Pd", "Pd", "Pd", "Pd", "Pd", "Pd", "Pd", "Pd", "Pd", "Pd", "Pd", "Ti", "Ti", "Ti", "Ti", "Ti", "Ti", "Pd", "Pd", "Pd", "Pd", "Pd", "Pd", "Ti", "Ti", "Ti", "Ti", "Ti", "Ti", "Pd", "Pd", "Pd", "Pd", "Pd", "Pd"], "cartesian_positions_angstrom": [[-1.395, 5.169, -15.005], [-4.823, 1.654, -14.977], [-4.642, 5.124, -14.972], [-1.211, 1.666, -14.963], [-7.954, 1.515, -14.908], [-8.114, -1.664, -14.896], [-2.935, 3.424, -13.845], [-3.086, 0.017, -13.845], [-9.738, 3.316, -13.801], [-6.331, 3.405, -13.78], [-6.324, -0.125, -13.518], [-9.732, -0.065, -13.52], [-1.642, 5.484, -12.282], [-4.386, 2.01, -12.272], [-8.087, -2.348, -12.237], [-4.526, 4.874, -12.21], [-8.027, 1.922, -12.204], [-1.448, 1.392, -12.201], [-8.018, -0.268, -11.193], [-2.541, 3.417, -11.145], [-3.465, -0.045, -11.14], [-6.188, 3.257, -11.031], [-9.881, 3.22, -11.012], [-0.162, 3.954, -10.474], [-5.85, 0.475, -10.466], [-8.028, 0.025, -8.654], [-2.067, 3.505, -8.666], [-3.945, 0.03, -8.664], [-6.037, 3.553, -8.603], [-10.015, -3.401, -8.591], [-0.017, 4.704, -7.811], [-5.998, 1.229, -7.818], [-4.025, 4.691, -7.793], [-1.989, 1.216, -7.789], [-8.024, -2.263, -7.766], [-8.027, -2.317, -5.325], [-4.013, 4.634, -5.325], [-6.02, 1.158, -5.325], [0.0, 4.634, -5.325], [-2.007, 1.158, -5.325], [-6.02, -1.158, -4.506], [-2.007, 5.793, -4.506], [-4.013, 2.317, -4.506], [-8.027, 2.317, -4.506], [0.0, 2.317, -4.506], [-6.02, -1.158, -2.048], [-2.007, 5.793, -2.048], [-4.013, 2.317, -2.048], [-8.027, 2.317, -2.048], [0.0, 2.317, -2.048], [-4.013, 0.0, -1.229], [0.0, 6.951, -1.229], [-2.007, 3.476, -1.229], [-6.02, 3.476, -1.229], [-8.027, 0.0, -1.229], [-4.013, 0.0, 1.229], [0.0, 6.951, 1.229], [-2.007, 3.476, 1.229], [-6.02, 3.476, 1.229], [-8.027, 0.0, 1.229], [-2.007, 1.158, 2.048], [-8.027, -2.317, 2.048], [0.0, 4.634, 2.048], [-4.013, 4.634, 2.048], [-6.02, 1.158, 2.048], [-2.007, 1.158, 4.506], [-8.027, -2.317, 4.506], [0.0, 4.634, 4.506], [-4.013, 4.634, 4.506], [-6.02, 1.158, 4.506], [0.0, 2.317, 5.325], [-6.02, -1.158, 5.325], [-8.027, 2.317, 5.325], [-2.007, 5.793, 5.325], [-4.013, 2.317, 5.325], [-4.015, 2.31, 7.758], [-10.039, -1.164, 7.784], [-8.011, 2.288, 7.782], [-6.065, -1.171, 7.784], [-2.005, 5.794, 7.834], [-2.02, 3.455, 8.584], [-5.999, 3.457, 8.585], [-8.067, -0.014, 8.661], [-9.972, 3.474, 8.631], [-4.072, -0.004, 8.596], [-2.061, -0.039, 11.306], [-2.114, 3.508, 11.01], [-5.729, 3.429, 11.022], [-9.507, 3.492, 11.057], [-8.413, -0.007, 11.123], [-4.534, 0.016, 10.998], [-3.92, 2.077, 12.166], [-3.994, 4.871, 12.137], [-0.369, 2.074, 12.194], [-7.475, -2.068, 12.162], [-7.496, 2.051, 12.206], [-0.316, 4.873, 12.178], [-2.238, -0.033, 13.698], [-5.647, 0.038, 13.471], [-5.614, 3.439, 13.76], [-8.828, -0.032, 13.799], [-9.05, 3.521, 13.761], [-2.238, 3.529, 13.728], [-3.87, 1.628, 14.889], [-4.04, 5.351, 14.872], [-0.711, 1.773, 14.953], [-7.157, -1.763, 14.926], [-7.334, 1.803, 14.957], [-0.507, 5.174, 14.953], [-8.988, 3.573, 16.439], [-5.674, 0.092, 16.421], [-2.384, 3.566, 16.418], [-8.918, -0.083, 16.452], [-5.494, 3.423, 16.436], [-2.203, -0.081, 16.465], [-0.672, 1.784, 17.65], [-7.336, 1.782, 17.637], [-4.009, 5.279, 17.636], [-7.208, -1.766, 17.638], [-3.88, 1.701, 17.633], [-0.537, 5.181, 17.65], [-9.036, 3.737, 19.148], [-5.69, 0.223, 19.147], [-2.367, 3.726, 19.158], [-8.866, -0.237, 19.157], [-5.54, 3.223, 19.162], [-2.193, -0.229, 19.172], [-0.686, 1.765, 20.658], [-7.345, 1.768, 20.657], [-4.003, 5.266, 20.698], [-7.207, -1.761, 20.666], [-3.889, 1.683, 20.688], [-0.554, 5.186, 20.679], [-8.965, 3.564, 21.856], [-5.678, 0.088, 21.871], [-2.384, 3.541, 21.897], [-8.969, -0.094, 21.864], [-5.498, 3.418, 21.892], [-2.225, -0.086, 21.883]]}}], "notes_on_the_results": {"notes": ["a negative interface energy may mean that the two crystals gain by reacting, or may come from where a free chemical potential was put in its range. The barrier is that of the arrangements found, and another search could give a different one", "the search could add or remove atoms at the chemical potentials given, as if from a reservoir, and the interface energy includes what that gained; had the two crystals been their only source, with pure elements left over, the same cells would give 0.52 J/m², or less if those elements reacted in turn"]}, "run_times": ["structure search with the learned potential PET-MAD (139 atoms): 700 s on 16 vCPUs (AMD EPYC).", "r²SCAN relaxation in our DFT code (139 atoms): 210 s on 16 vCPUs (AMD EPYC).", "r²SCAN single point in our DFT code (139 atoms): 286 s on 60 vCPUs (AMD EPYC)."]}